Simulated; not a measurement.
{"title": "The residual resistivity of Al3Sc (L12) with Si on sites of Al, 2.9 for each 100 of all its sites, which is 4% of its Al sites", "composition, at.%": {"Sc": 25.0, "Al": 72.1, "Si": 2.9}, "the perfect crystal": "Al3Sc (L12), Pm-3m (221)", "series": ["The residual resistivity of Al3Sc (L12) with Si on sites of Al", "The residual resistivity of Al3Sc (L12) with defects, about 3 for each 100 of all the crystal's sites", "The residual resistivity of aluminides with Si on sites of Al, about 3 for each 100 of all the crystal's sites"], "method": "The Kubo–Greenwood formula, summed by our own script on the levels and velocities of plane-wave PAW DFT in VASP 6.6.1, in r²SCAN, PBEsol and LDA, all on structures that PBEsol relaxed at 400 eV on 2×2×2 k-points. Each method has one self-consistent run on each cell, on 8 other inequivalent k-points, at 400 eV, with a Gaussian smearing of 0.1 eV and the PBE PAW datasets Al, Si and Sc_sv. The runs have no spin, and no moments were tried. A periodic cell conducts perfectly by itself, so each one's conductivity, as a mean over directions, was summed with an added scattering rate η of 0.1 to 0.5 eV (a Lorentzian's half width), and fitted to 1/(ρ + aη) + cη. The result is the cells' mean ρ, and the extrapolation is our own. The atoms are at rest, so it leaves out phonons, as well as grain boundaries, surfaces, spin–orbit coupling and localisation beyond the cell.", "structures found by": "Three supercells of different shapes each had 52 Sc and 156 Al sites. In each, 6 random Al atoms were replaced by Si. Each cell was shaken and relaxed on the learned potential PET-MAD, and PBEsol then relaxed its atoms and its cell. The disorder is frozen in, and wasn't annealed. We didn't calculate whether the crystal would hold so much, or would hold it in this form, so a real film may instead have other defects, clusters or a second phase.", "our tests": "We compared about 680 of our results with about 3 defects for each 100 sites, in PBEsol, with the dilute limit by another method and program, which they needn't match exactly. In hosts with ample carriers, about 530 defects with no spin gave a median of 0.99 times that limit, with four fifths between 0.78 and 1.22 times, and all between 0.3 and 2.5. Another 70 weak scatterers, whose limit is under 5 µΩ·cm, gave 0.8 to 2.3 times, and 34 that were run with spin 0.2 to 1.9. In semimetals and other hosts with few carriers, 46 gave 0.1 to 3.3 times. That leaves out the cases that we call unresolved and ten whose guests lay in another place, and no larger amount was compared. The functionals share these errors, so their spread is no bound on them.", "lab check": "This method narrowly passed its lab check on crystals. r²SCAN (or PBEsol, for three with moments) was off by a factor of 1.32 on average, where our limit for passing is 1.35, against the measured residual resistivities of 21 crystals with 2 to 26% of vacancies or solutes. It gave 0.6 to 1.3 times the measured value, but 3.5 times for one nitride whose perfect crystal is unstable. It put in the right order all ten pairs that differ only in amount, and whose measured values differ by over 20%. None had interstitials or exchanged atoms, and none was of NiAl, TiN, Ru, Mo, Rh or Ir.", "doubts": ["Some of these results are doubtful; see the notes after them."], "results": {"r²SCAN": {"the residual resistivity, in µΩ·cm": 4.5, "the same from each cell alone, µΩ·cm": [6.5, 3.4, 3.5], "the same from η of 0.2 to 0.6 eV, µΩ·cm": 5.8, "the same for the perfect crystal, which should give zero, µΩ·cm": 0.2, "states at the Fermi level, per eV and atom": 0.31, "the perfect crystal's states there": 0.29}, "PBEsol": {"the residual resistivity, in µΩ·cm": 5.1, "the same from each cell alone, µΩ·cm": [7.0, 4.1, 4.1], "the same from η of 0.2 to 0.6 eV, µΩ·cm": 6.7, "the same for the perfect crystal, which should give zero, µΩ·cm": 0.3, "states at the Fermi level, per eV and atom": 0.35, "the perfect crystal's states there": 0.31}, "LDA": {"the residual resistivity, in µΩ·cm": 5.1, "the same from each cell alone, µΩ·cm": [7.1, 4.2, 4.1], "the same from η of 0.2 to 0.6 eV, µΩ·cm": 6.7, "the same for the perfect crystal, which should give zero, µΩ·cm": 0.3, "states at the Fermi level, per eV and atom": 0.36, "the perfect crystal's states there": 0.31}}, "the methods' range, as % of their mean": 12, "the resistivity over the number of defects for each 100 of all the sites, µΩ·cm": {"r²SCAN": 1.6, "PBEsol": 1.8, "LDA": 1.8}, "each element's rough share of the states at the Fermi level within the atoms' spheres, in r²SCAN, %": {"Sc": 69, "Al": 28, "Si": 2}, "the relaxed cells, in PBEsol": {"density, g/cm³": 3.11, "the perfect crystal's density, g/cm³": 3.09, "swelling over the perfect crystal with as many sites, % by volume (unsure by 0.5 points or more)": -0.8, "the largest principal strain of any cell against the perfect crystal, at equal volumes, % (unsure by up to 2 points)": 0.2, "rms move of the atoms from their sites, Å": 0.03, "shortest and typical distance from an atom of the first element to the nearest of the second, Å": {"Si–Si": [3.02, 5.17], "Si–Sc": [2.78, 2.8], "Si–Al": [2.81, 2.87], "Sc–Sc": [3.85, 4.06], "Sc–Al": [2.81, 2.86], "Al–Al": [2.83, 2.86]}}, "the first cell": {"vectors, Å": [[0.002, 8.128, -12.224], [-0.001, 12.192, 8.15], [16.224, 0.0, -0.002]], "atoms, Å": [["Al", 0.0, 10.16, -10.19], ["Al", 2.03, 8.12, -10.19], ["Al", 2.03, 2.03, 0.0], ["Al", 16.22, 6.11, -2.03], ["Al", 2.02, 4.07, -2.04], ["Al", 2.03, 6.1, -4.07], ["Al", 16.22, 6.12, 2.03], ["Al", 2.02, 4.08, 2.03], ["Al", 2.02, 6.12, 0.0], ["Al", 0.0, 10.18, -6.1], ["Al", 2.03, 8.13, -6.11], ["Al", 2.03, 10.17, -8.15], ["Al", 16.22, 10.18, -2.09], ["Al", 2.02, 8.14, -2.05], ["Al", 2.02, 10.18, -4.08], ["Al", 16.22, 10.17, 2.04], ["Al", 2.01, 8.14, 2.05], ["Al", 0.0, 10.14, 6.15], ["Al", 2.02, 16.25, -6.13], ["Al", 2.02, 10.16, 4.08], ["Al", 0.0, 14.23, -6.14], ["Al", 2.03, 12.2, -6.13], ["Al", 2.02, 6.11, 4.07], ["Al", 2.03, 12.21, -2.03], ["Al", 16.22, 14.2, 2.03], ["Al", 2.01, 12.19, 2.06], ["Al", 2.03, 14.2, 0.01], ["Al", 16.22, 2.03, -2.04], ["Al", 2.02, 12.18, 6.11], ["Al", 2.01, 14.21, 4.07], ["Al", 0.01, 18.27, -2.04], ["Al", 2.04, 16.23, -2.02], ["Al", 2.02, 18.27, -4.07], ["Al", 16.22, 6.09, -6.12], ["Al", 2.02, 16.25, 2.04], ["Al", 2.02, 6.08, -8.15], ["Al", 4.06, 10.16, -10.19], ["Al", 6.08, 8.13, -10.19], ["Al", 6.08, 2.04, 0.0], ["Al", 4.05, 6.11, -2.03], ["Al", 6.08, 4.07, -2.04], ["Al", 6.08, 6.1, -4.07], ["Al", 4.05, 6.11, 2.02], ["Al", 6.08, 4.07, 2.03], ["Al", 6.08, 6.12, 0.0], ["Al", 4.06, 10.17, -6.11], ["Al", 6.08, 8.13, -6.11], ["Al", 6.08, 10.17, -8.15], ["Al", 4.05, 10.17, -2.06], ["Al", 6.08, 8.13, -2.03], ["Al", 6.07, 10.17, -4.08], ["Al", 4.05, 10.16, 2.06], ["Al", 6.08, 8.13, 2.03], ["Al", 6.08, 10.16, 0.0], ["Al", 4.05, 10.15, 6.12], ["Al", 6.08, 16.25, -6.11], ["Al", 6.08, 10.16, 4.08], ["Al", 4.05, 14.23, -6.14], ["Al", 6.08, 12.2, -6.11], ["Al", 6.08, 6.1, 4.06], ["Al", 4.06, 14.21, -2.01], ["Al", 6.08, 12.19, -2.03], ["Al", 6.09, 14.22, -4.07], ["Al", 4.05, 14.21, 2.04], ["Al", 6.08, 12.19, 2.03], ["Al", 6.09, 14.2, 0.0], ["Al", 4.05, 2.03, -2.04], ["Al", 6.08, 12.19, 6.11], ["Al", 6.08, 14.22, 4.07], ["Al", 4.05, 18.28, -2.04], ["Al", 6.08, 16.25, -2.03], ["Al", 6.07, 18.28, -4.07], ["Al", 4.05, 6.09, -6.11], ["Al", 6.08, 16.25, 2.04], ["Al", 6.08, 6.09, -8.15], ["Al", 8.11, 10.16, -10.19], ["Al", 10.14, 8.13, -10.19], ["Al", 10.14, 2.03, 0.0], ["Al", 8.11, 6.11, -2.03], ["Al", 10.15, 4.07, -2.04], ["Al", 10.14, 6.1, -4.08], ["Al", 8.12, 6.11, 2.03], ["Al", 10.15, 4.08, 2.03], ["Al", 10.15, 6.11, 0.0], ["Al", 8.11, 10.16, -6.12], ["Al", 10.14, 8.13, -6.12], ["Al", 10.14, 10.16, -8.15], ["Al", 8.11, 10.16, -2.06], ["Al", 10.15, 8.13, -2.06], ["Al", 10.14, 10.16, -4.09], ["Al", 8.12, 10.16, 2.06], ["Al", 10.15, 8.14, 2.05], ["Al", 8.11, 10.16, 6.12], ["Al", 10.15, 16.26, -6.12], ["Al", 10.15, 10.16, 4.08], ["Al", 8.11, 14.23, -6.11], ["Al", 10.14, 12.2, -6.12], ["Al", 10.15, 6.11, 4.07], ["Al", 8.11, 14.21, -2.03], ["Al", 10.15, 12.19, -2.05], ["Al", 10.14, 14.22, -4.08], ["Al", 8.12, 14.21, 2.03], ["Al", 10.15, 12.18, 2.06], ["Al", 10.15, 14.21, 0.01], ["Al", 8.12, 2.03, -2.04], ["Al", 10.15, 12.19, 6.11], ["Al", 10.15, 14.21, 4.07], ["Al", 8.11, 18.28, -2.04], ["Al", 10.14, 16.25, -2.03], ["Al", 10.14, 18.29, -4.07], ["Al", 8.11, 6.09, -6.11], ["Al", 10.14, 16.25, 2.04], ["Al", 10.14, 6.09, -8.15], ["Al", 12.17, 10.16, -10.19], ["Al", 14.2, 8.12, -10.19], ["Al", 14.2, 2.03, 0.0], ["Al", 12.17, 6.11, -2.03], ["Al", 14.2, 4.07, -2.04], ["Al", 14.2, 6.1, -4.08], ["Al", 12.17, 6.12, 2.03], ["Al", 14.19, 4.08, 2.03], ["Al", 14.19, 6.12, -0.01], ["Al", 12.17, 10.17, -6.12], ["Al", 14.2, 8.13, -6.11], ["Al", 14.2, 10.17, -8.15], ["Al", 12.17, 10.16, -2.09], ["Al", 14.2, 8.14, -2.05], ["Al", 14.21, 10.18, -4.08], ["Al", 12.18, 10.16, 2.06], ["Al", 14.2, 8.14, 2.02], ["Al", 12.18, 10.16, 6.14], ["Al", 14.21, 16.26, -6.08], ["Al", 12.17, 14.23, -6.12], ["Al", 14.21, 12.2, -6.11], ["Al", 14.2, 6.11, 4.07], ["Al", 12.17, 14.21, -2.03], ["Al", 14.18, 12.19, -2.05], ["Al", 14.18, 14.22, -4.07], ["Al", 12.17, 14.2, 2.03], ["Al", 14.2, 12.18, 2.02], ["Al", 14.18, 14.2, 0.0], ["Al", 12.17, 2.03, -2.04], ["Al", 14.2, 12.18, 6.13], ["Al", 14.2, 14.21, 4.07], ["Al", 12.17, 18.29, -2.03], ["Al", 14.18, 16.24, -2.03], ["Al", 14.21, 18.27, -4.07], ["Al", 12.17, 6.09, -6.11], ["Al", 14.2, 16.24, 2.03], ["Al", 14.2, 6.09, -8.15], ["Si", 2.01, 10.17, 0.0], ["Si", 16.17, 14.21, -1.98], ["Si", 2.07, 14.22, -4.13], ["Si", 10.16, 10.16, 0.0], ["Si", 14.2, 10.17, -0.01], ["Si", 14.2, 10.16, 4.07], ["Sc", 0.0, 20.32, -4.07], ["Sc", 16.22, 4.06, -4.08], ["Sc", 16.22, 4.07, 0.0], ["Sc", 0.0, 8.13, -8.15], ["Sc", 0.0, 8.13, -4.08], ["Sc", 16.22, 8.22, -0.01], ["Sc", 16.18, 8.18, 4.07], ["Sc", 16.22, 12.2, -8.15], ["Sc", 0.05, 12.3, -4.02], ["Sc", 16.22, 12.14, -0.04], ["Sc", 16.18, 12.14, 4.07], ["Sc", 0.05, 16.15, -4.02], ["Sc", 16.22, 16.2, -0.04], ["Sc", 4.05, 20.32, -4.08], ["Sc", 4.05, 4.06, -4.08], ["Sc", 4.05, 4.07, 0.0], ["Sc", 4.05, 8.13, -8.15], ["Sc", 4.05, 8.13, -4.08], ["Sc", 4.01, 8.18, 0.0], ["Sc", 4.05, 8.13, 4.07], ["Sc", 4.06, 12.2, -8.16], ["Sc", 4.01, 12.24, -4.08], ["Sc", 4.0, 12.15, 0.0], ["Sc", 4.05, 12.19, 4.08], ["Sc", 4.01, 16.21, -4.07], ["Sc", 4.05, 16.24, 0.0], ["Sc", 8.11, 20.32, -4.08], ["Sc", 8.11, 4.06, -4.08], ["Sc", 8.12, 4.07, 0.0], ["Sc", 8.11, 8.13, -8.15], ["Sc", 8.11, 8.13, -4.08], ["Sc", 8.16, 8.18, 0.0], ["Sc", 8.11, 8.13, 4.07], ["Sc", 8.11, 12.2, -8.16], ["Sc", 8.12, 12.19, -4.08], ["Sc", 8.16, 12.14, 0.0], ["Sc", 8.11, 12.19, 4.08], ["Sc", 8.11, 16.25, -4.07], ["Sc", 8.11, 16.25, 0.0], ["Sc", 12.17, 20.32, -4.07], ["Sc", 12.17, 4.06, -4.08], ["Sc", 12.17, 4.07, 0.0], ["Sc", 12.17, 8.13, -8.15], ["Sc", 12.17, 8.13, -4.08], ["Sc", 12.17, 8.22, -0.01], ["Sc", 12.22, 8.18, 4.07], ["Sc", 12.17, 12.2, -8.15], ["Sc", 12.17, 12.19, -4.08], ["Sc", 12.17, 12.1, 0.0], ["Sc", 12.22, 12.14, 4.08], ["Sc", 12.17, 16.25, -4.07], ["Sc", 12.17, 16.25, 0.0]]}, "notes_on_the_results": {"doubts": ["In r²SCAN, PBEsol and LDA the cells differ so much that the value is over 15% unsure.", "In r²SCAN, PBEsol and LDA a higher range of η moves the value by over 20%."]}, "run_times": ["relaxations with the learned potential PET-MAD, and not DFT, 4 runs (208 atoms): 30 to 47 s each on 4 vCPUs (AMD EPYC, Intel Xeon).", "PBEsol relaxation, in VASP, 4 runs (208 atoms): 578 to 1,399 s each on 32 vCPUs (AMD EPYC).", "r²SCAN single point with optical matrix elements, in VASP, 6 runs (208 atoms): 1,602 to 4,298 s each on 32 vCPUs (AMD EPYC, Intel Xeon).", "PBEsol single point with optical matrix elements, in VASP, 6 runs (208 atoms): 930 to 2,054 s each on 32 vCPUs (AMD EPYC, Intel Xeon).", "LDA single point with optical matrix elements, in VASP, 6 runs (208 atoms): 1,041 to 1,498 s each on 32 vCPUs (AMD EPYC, Intel Xeon)."]}